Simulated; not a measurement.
{"formula": "Na2HoMoO4(PO4)", "space_group": "Ibca", "property": "Bader charges", "method": {"name": "r²SCAN, with Bader's analysis of the density", "program": "our DFT code", "known_error": "In our tests on ten compounds of lanthanides with 4f in the core, our DFT code's charge on the lanthanide was 0.03 to 0.08 e higher than VASP's, and no other element's differed by more."}, "notes": ["Sites are numbered by element in the order of the structure's list, and are given only where an element's atoms differ by 0.05 e or more.", "A Bader charge is not an oxidation state: in a salt it's usually smaller, and in an alloy it also counts how the atoms share the space.", "Our own script averages the atoms' charges, and gives any maximum of the density on a bond between two like atoms of a non-metal or metalloid to those atoms.", "The remaining notes are on the crystal's structure and ground state.", "Ho is calculated as trivalent, with its 4f electrons held in the core, so their moment and levels are left out. Its PAW file is pslibrary's, regenerated with an added f projector that was set by agreement with VASP.", "The gap in r²SCAN is usually too narrow, but the 4f levels that are left out, above all Pr's and Tb's, can really lie inside a wide gap, and make the real one narrower still."], "values": {"mean_charges_e": {"Na": 0.91, "Ho": 2.28, "Mo": 2.71, "P": 3.88, "O": -1.34}, "charges_of_unlike_sites_e": {"O1": -1.08, "O2": -1.57, "O3": -1.13, "O4": -1.58}, "mean_basin_volumes_Å3": {"Na": 9.8, "Ho": 12.2, "Mo": 11.2, "P": 2.7, "O": 17.2}}, "structure": {"cell": {"a": 6.847, "b": 12.029, "c": 17.937}, "sites": [["Na", "16f", 0.0086, 0.0544, 0.1538], ["Ho", "8d", 0.25, 0.3207, 0], ["Mo", "8e", 0, 0.25, 0.3222], ["P", "8d", 0.25, 0.0679, 0], ["O", "16f", 0.0375, 0.1297, 0.7687], ["O", "16f", 0.0743, 0.1477, 0.0073], ["O", "16f", 0.2108, 0.228, 0.3788], ["O", "16f", 0.2391, 0.0082, 0.5685]], "relaxed_in": "r²SCAN", "starting_structure": "a calculated one from the Materials Project"}, "ground_state": {"method": "r²SCAN", "program": "our DFT code", "energy_above_hull_meV_per_atom": 21, "magnetic_order_without_4f_moments": "none"}, "run_times": {"this_property": ["Our DFT code, r²SCAN single point with Bader charges (52 atoms, 72 k-points): 45 s on 16 vCPUs (AMD EPYC)."]}}